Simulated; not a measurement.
{"material": "amorphous Sc₀.₈Ba₀.₂O₁.₄ on 4H-SiC", "family": "amorphous insulators on GaN and silicon carbide", "design": {"channel": "4H-SiC", "host": "Sc", "guest": "Ba", "share": 0.2, "nitrogen": 0}, "what": "one cell of amorphous Sc₀.₈Ba₀.₂O₁.₄", "formula": "Ba9Sc36O63", "method": "Quenched from the melt with the learned potential PET-MAD, which also gave the vibrations, and relaxed with its cell in r²SCAN (our DFT code). The gap with vibrations is from one snapshot, so its difference from the gap at rest is noisy. A gap is at Γ. It passes over one filled level for every 20 anions, and up to as many empty ones that are spread over fewer than ten atoms. Our DFT code is version 0.2.0, and VASP is version 6.6.1, in our patched build r10. PET-MAD gives forces in two ways, as the gradient of its energy and by a quicker direct prediction, which needn't agree with it. This cell was quenched with the gradient, and the glasses in the method's own check against measurements with the direct forces. The optical permittivity is from r²SCAN in VASP.", "check_against_measurements": {"summary": "Barriers for holes were compared with 18 photoemission values from three groups, mostly of simple oxides on GaN. A change of insulator within one group's values was 0.63 eV off, against 1.03 eV for predicting no change, but among the metal oxides alone it was hardly better than predicting no change. Barriers for electrons failed the same check (1.6 eV off, no better than no change), and oxynitrides, the interface's own dipole and the other properties are unchecked.", "properties": {"barrier for holes": {"bar": "missed, with an error in a change of 0.63 eV, where 0.5 was allowed and predicting no change gives 1.03", "least_change_taken_as_resolved": "0.65 eV"}}, "failed": {"barrier for electrons": "an error in a change of 1.63 eV, against a bar of 0.50 and 1.60 for predicting no change"}}, "known_limit": "Against 12 measured cases on GaN and SiC, ten of this method's conduction edges were within about 0.8 eV, as often high as low. MgO's was about 3 eV too low, and that of an oxide of Al and Ti 1.5 eV too high. So a change in the barrier for electrons between insulators was no better than predicting none.", "caveats": ["By our own rule, a cell is partly crystallised if its cations' strongest Bragg peak is over half a perfect crystal's. Glassy ones have 0.15 to 0.4 of it, and some lie between.", "The hybrid's gaps of these glasses can miss those of real films by about 2 eV either way. Silica's is 9.9 eV against a measured 8.9 (Afanas'ev and Stesmans, 2000), and MgO's barriers on GaN are 2.3 eV for holes and 0.1 for electrons, against a measured 1.2 and 2.8 (Supardan and colleagues, 2019)."], "quench_ps": 13.8, "partly_crystallised": false, "density_g_cm3": 3.99, "optical_permittivity_zz": 3.808, "gap_ev": {"r2scan": 3.967, "hse06": 4.984, "dielectric_dependent_pbe0": 5.841, "dielectric_dependent_pbe0_with_vibrations": 5.478}, "cations": {"Ba": {"anions_around": 6.111, "median_bond_angstrom": 2.733}, "Sc": {"anions_around": 5.389, "median_bond_angstrom": 2.085}}, "largest_force_left_ev_angstrom": 0.055, "structure_from_learned_potential": {"lattice_angstrom": [[11.723, 0.0, 0.0], [0.0, 11.723, 0.0], [0.0, 0.0, 11.723]], "sites_fractional": [["O", 0.1922, 0.4283, 0.9487], ["Ba", 0.9022, 0.9071, 0.7709], ["O", 0.1631, 0.3974, 0.579], ["O", 0.4745, 0.9621, 0.0547], ["Sc", 0.5639, 0.5658, 0.1278], ["Ba", 0.9836, 0.7603, 0.1978], ["O", 0.7321, 0.8467, 0.1519], ["Sc", 0.9178, 0.8996, 0.4895], ["Ba", 0.5633, 0.9071, 0.7698], ["O", 0.2509, 0.5773, 0.6843], ["O", 0.0339, 0.1905, 0.3113], ["Sc", 0.7856, 0.9749, 0.2497], ["Sc", 0.5516, 0.8421, 0.1418], ["O", 0.0878, 0.8613, 0.3917], ["O", 0.0132, 0.5779, 0.7749], ["O", 0.8526, 0.2971, 0.0273], ["Sc", 0.273, 0.5186, 0.5099], ["Sc", 0.0386, 0.0161, 0.0064], ["O", 0.5838, 0.7407, 0.4825], ["O", 0.6476, 0.3242, 0.5345], ["O", 0.3147, 0.3313, 0.7868], ["O", 0.2135, 0.8054, 0.647], ["O", 0.5252, 0.6567, 0.7244], ["O", 0.0785, 0.1883, 0.026], ["O", 0.2677, 0.1001, 0.8597], ["Sc", 0.4808, 0.1332, 0.008], ["Sc", 0.7277, 0.6639, 0.3725], ["O", 0.7967, 0.8205, 0.3827], ["O", 0.1204, 0.9503, 0.1455], ["O", 0.7184, 0.0701, 0.3979], ["O", 0.9376, 0.0712, 0.5468], ["O", 0.7137, 0.9633, 0.9242], ["O", 0.3528, 0.878, 0.4353], ["Sc", 0.4581, 0.7684, 0.3601], ["Sc", 0.852, 0.4497, 0.1503], ["Sc", 0.6495, 0.2779, 0.1706], ["Sc", 0.2363, 0.9433, 0.7648], ["O", 0.9733, 0.788, 0.6054], ["O", 0.5976, 0.3681, 0.3147], ["O", 0.4103, 0.7431, 0.1926], ["Sc", 0.2083, 0.2478, 0.925], ["O", 0.2988, 0.0663, 0.6409], ["Sc", 0.0909, 0.6792, 0.6523], ["Sc", 0.1784, 0.4322, 0.7501], ["O", 0.5336, 0.9993, 0.562], ["O", 0.7681, 0.515, 0.8612], ["O", 0.9294, 0.9966, 0.3338], ["O", 0.0742, 0.2931, 0.7902], ["Sc", 0.7665, 0.0988, 0.0076], ["Ba", 0.8567, 0.4492, 0.6643], ["O", 0.4954, 0.1887, 0.1829], ["Sc", 0.3116, 0.5821, 0.2438], ["Sc", 0.9628, 0.2245, 0.1589], ["Ba", 0.2811, 0.825, 0.0336], ["O", 0.3589, 0.8472, 0.8245], ["O", 0.6908, 0.0994, 0.1769], ["Sc", 0.8973, 0.6317, 0.8918], ["Sc", 0.7532, 0.8142, 0.9878], ["O", 0.7636, 0.9224, 0.6007], ["Sc", 0.6528, 0.9103, 0.4803], ["O", 0.7937, 0.289, 0.7982], ["O", 0.92, 0.7861, 0.9801], ["Sc", 0.5641, 0.5956, 0.5687], ["Sc", 0.7483, 0.3935, 0.4021], ["O", 0.9384, 0.5607, 0.0438], ["O", 0.5566, 0.9167, 0.3057], ["O", 0.0249, 0.3919, 0.169], ["Sc", 0.379, 0.4452, 0.9569], ["Sc", 0.7005, 0.3674, 0.9274], ["O", 0.6023, 0.7014, 0.0172], ["O", 0.4536, 0.1777, 0.4164], ["Ba", 0.7083, 0.1474, 0.6417], ["O", 0.4083, 0.4935, 0.128], ["O", 0.5486, 0.461, 0.9149], ["O", 0.8352, 0.5397, 0.2994], ["Sc", 0.6214, 0.6135, 0.8647], ["Ba", 0.1184, 0.1852, 0.5796], ["Sc", 0.0979, 0.5025, 0.0656], ["Ba", 0.0413, 0.4428, 0.3834], ["Sc", 0.2145, 0.7845, 0.4694], ["Sc", 0.3545, 0.6839, 0.7677], ["O", 0.9097, 0.0884, 0.8935], ["O", 0.3566, 0.2626, 0.0113], ["O", 0.6855, 0.4426, 0.1007], ["Sc", 0.3771, 0.1729, 0.7557], ["Sc", 0.5072, 0.3375, 0.4528], ["O", 0.1665, 0.6222, 0.1636], ["O", 0.8814, 0.3149, 0.4847], ["Sc", 0.5635, 0.0896, 0.3053], ["O", 0.2657, 0.447, 0.3446], ["O", 0.5965, 0.6518, 0.2688], ["O", 0.3313, 0.659, 0.4028], ["O", 0.4459, 0.4824, 0.5286], ["Ba", 0.2962, 0.2532, 0.2419], ["Sc", 0.8864, 0.1558, 0.4069], ["O", 0.7173, 0.5473, 0.5046], ["O", 0.1103, 0.9258, 0.8755], ["O", 0.8152, 0.2983, 0.2571], ["Sc", 0.3727, 0.0361, 0.49], ["O", 0.5136, 0.1197, 0.8277], ["O", 0.8983, 0.0555, 0.1163], ["Sc", 0.9392, 0.2493, 0.8825], ["Sc", 0.1037, 0.013, 0.3077], ["O", 0.3501, 0.6104, 0.9119], ["O", 0.6339, 0.2223, 0.9998], ["O", 0.7517, 0.7295, 0.8347], ["O", 0.2315, 0.0856, 0.3936], ["O", 0.1268, 0.6262, 0.4945]]}, "structure_after_r2scan": {"lattice_angstrom": [[11.869, 0.105, 0.201], [0.105, 11.485, -0.209], [0.201, -0.209, 11.799]], "sites_fractional": [["O", 0.1961, 0.4281, 0.9528], ["Ba", 0.8986, 0.906, 0.7625], ["O", 0.164, 0.3988, 0.5839], ["O", 0.472, 0.9633, 0.0484], ["Sc", 0.5564, 0.5752, 0.1212], ["Ba", 0.9786, 0.7613, 0.1976], ["O", 0.7259, 0.8515, 0.15], ["Sc", 0.9131, 0.8908, 0.485], ["Ba", 0.5628, 0.9041, 0.7681], ["O", 0.2502, 0.5862, 0.6855], ["O", 0.0307, 0.1874, 0.3118], ["Sc", 0.7853, 0.979, 0.2476], ["Sc", 0.5494, 0.8501, 0.1403], ["O", 0.0823, 0.8552, 0.3855], ["O", 0.0206, 0.577, 0.7769], ["O", 0.8526, 0.2948, 0.029], ["Sc", 0.2725, 0.5178, 0.5089], ["Sc", 0.0344, 0.0047, 0.004], ["O", 0.5818, 0.7427, 0.4817], ["O", 0.6439, 0.3293, 0.5447], ["O", 0.3201, 0.3339, 0.7872], ["O", 0.184, 0.8279, 0.6313], ["O", 0.5388, 0.6503, 0.7285], ["O", 0.0762, 0.1827, 0.0226], ["O", 0.2721, 0.0955, 0.8569], ["Sc", 0.4849, 0.1363, 0.0045], ["Sc", 0.7261, 0.6648, 0.3705], ["O", 0.7912, 0.8237, 0.3776], ["O", 0.1187, 0.9463, 0.1422], ["O", 0.7163, 0.0747, 0.3986], ["O", 0.937, 0.0641, 0.5461], ["O", 0.7123, 0.9696, 0.9213], ["O", 0.3527, 0.8736, 0.4366], ["Sc", 0.4616, 0.7629, 0.3568], ["Sc", 0.8513, 0.4529, 0.1522], ["Sc", 0.6481, 0.2841, 0.1721], ["Sc", 0.2341, 0.9414, 0.7587], ["O", 0.9554, 0.768, 0.5947], ["O", 0.6001, 0.3566, 0.3264], ["O", 0.4198, 0.7368, 0.1863], ["Sc", 0.2068, 0.2448, 0.926], ["O", 0.2938, 0.07, 0.6376], ["Sc", 0.0887, 0.6843, 0.6498], ["Sc", 0.179, 0.4364, 0.7539], ["O", 0.5272, 0.0067, 0.5669], ["O", 0.7786, 0.5158, 0.8732], ["O", 0.9274, 0.9913, 0.3308], ["O", 0.0822, 0.2916, 0.7954], ["Sc", 0.7706, 0.1028, 0.0095], ["Ba", 0.8585, 0.4546, 0.6665], ["O", 0.496, 0.1921, 0.1806], ["Sc", 0.3089, 0.576, 0.244], ["Sc", 0.9623, 0.2227, 0.1612], ["Ba", 0.2859, 0.8215, 0.0288], ["O", 0.3552, 0.8357, 0.8092], ["O", 0.6923, 0.1058, 0.1789], ["Sc", 0.9055, 0.6341, 0.8972], ["Sc", 0.754, 0.8218, 0.9861], ["O", 0.7555, 0.925, 0.5997], ["Sc", 0.6485, 0.9174, 0.4796], ["O", 0.8033, 0.2889, 0.8], ["O", 0.9213, 0.797, 0.9805], ["Sc", 0.5679, 0.5962, 0.5671], ["Sc", 0.7474, 0.3904, 0.4074], ["O", 0.9425, 0.5651, 0.0478], ["O", 0.5481, 0.9248, 0.3067], ["O", 0.0232, 0.3912, 0.1701], ["Sc", 0.383, 0.4376, 0.9587], ["Sc", 0.7061, 0.3694, 0.9335], ["O", 0.605, 0.71, 0.0133], ["O", 0.4466, 0.1803, 0.4172], ["Ba", 0.6994, 0.1523, 0.6544], ["O", 0.4108, 0.4873, 0.1282], ["O", 0.5557, 0.4658, 0.9222], ["O", 0.8411, 0.5452, 0.3003], ["Sc", 0.6338, 0.6148, 0.8658], ["Ba", 0.1156, 0.1838, 0.5778], ["Sc", 0.098, 0.5022, 0.0708], ["Ba", 0.0397, 0.4447, 0.3837], ["Sc", 0.2107, 0.7869, 0.4625], ["Sc", 0.3677, 0.6662, 0.7728], ["O", 0.9127, 0.0838, 0.8948], ["O", 0.356, 0.26, 0.0092], ["O", 0.6856, 0.4485, 0.1061], ["Sc", 0.3785, 0.1703, 0.7526], ["Sc", 0.5067, 0.3364, 0.4634], ["O", 0.1657, 0.6211, 0.1709], ["O", 0.8794, 0.316, 0.4872], ["Sc", 0.5641, 0.0996, 0.3056], ["O", 0.2618, 0.4418, 0.3443], ["O", 0.5995, 0.6487, 0.2679], ["O", 0.3343, 0.6552, 0.3976], ["O", 0.444, 0.4888, 0.5314], ["Ba", 0.2949, 0.2429, 0.2425], ["Sc", 0.8858, 0.1503, 0.4133], ["O", 0.7199, 0.5484, 0.5021], ["O", 0.1109, 0.9177, 0.8713], ["O", 0.8158, 0.3027, 0.2553], ["Sc", 0.3709, 0.0356, 0.4872], ["O", 0.5157, 0.1231, 0.8238], ["O", 0.8963, 0.053, 0.1171], ["Sc", 0.9441, 0.2469, 0.884], ["Sc", 0.101, 0.0098, 0.3059], ["O", 0.3519, 0.6064, 0.9192], ["O", 0.637, 0.2239, 0.9999], ["O", 0.762, 0.7296, 0.834], ["O", 0.2286, 0.0801, 0.3919], ["O", 0.1331, 0.6261, 0.4941]]}, "run_times": ["r²SCAN and HSE06 on the channel's crystal in our DFT code (8 atoms): 8 s on 16 vCPUs (Intel Xeon).", "melt and quench of the insulator on the channel with PET-MAD, 10 runs (276 atoms): 620 to 1,332 s each on 16 vCPUs (AMD EPYC, Intel Xeon).", "r²SCAN relaxation of the stack in our DFT code, 10 runs (372 atoms): 246 to 1,023 s each on 16 vCPUs (AMD EPYC, Intel Xeon).", "melt, quench and vibrations of the glass with PET-MAD, on its energy's gradient, 6 runs (108 atoms): 1,756 to 2,033 s each on 4 vCPUs (Intel Xeon).", "r²SCAN relaxation of the glass in our DFT code, 6 runs (108 atoms): 149 to 285 s each on 16 vCPUs (AMD EPYC, Intel Xeon).", "levels of the glass in our DFT code, once with HSE06 and twice with dielectric-dependent PBE0, 6 runs (108 atoms): 293 to 520 s each on 16 vCPUs (AMD EPYC, Intel Xeon)."]}